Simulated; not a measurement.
{"material": "amorphous Si₂₄As₇Se₆₉", "family": "selector and phase-change alloys", "design": {"base": "Se", "second": "As", "second_percent": 7, "third": "Si", "third_percent": 24, "fourth": null, "fourth_percent": 0}, "nominal_atomic_percent": {"As": 7.0, "Se": 69.0, "Si": 24.0}, "method": "One cell of this glass, which learned potentials quenched from the melt and DFT then relaxed. One cell's values scatter about the glass's. The melts were cooled under a load, which was chosen to bring six trial glasses near their measured densities. So fast a quench leaves more disorder than a real glass has, and the composition may really crystallise or unmix. VASP then calculated the cells in r²SCAN+rVV10 at one k-point, without spin. A cell counts as relaxed if no force is over 0.15 eV/Å. A learned potential proposes how the ions follow a strain or a field, and directions in which it slides are pinned. That can leave one cell's modulus a fifth too high. The moduli are Voigt's averages, an upper bound. Neighbours are counted within 0.4 Å of the sum of their covalent radii but not across four-membered rings, and their means are over the atoms. The mean bond length averages each kind of bond's median. The formation energy is from the elements' crystals and molecules, whose runs had their own cutoff and k-meshes, with no correction. The electrons' responses are plain r²SCAN's. The spectrum is of independent electrons on a finer mesh, with the empty bands raised by HSE06's shift. Tauc's line is fitted where α is 100,000 to 400,000 per cm. The index is at 1550 nm, from that spectrum alone. The index leaves out the defects' absorption, below the Tauc gap or under 0.25 eV in r²SCAN. A nearly gapless cell's index can be a fifth from the others'.", "check_against_measurements": {"summary": "Against measurements on chalcogenide films and glasses, this method's mean error, and its root-mean-square error in a change, were: density 3% low and 4% (32 cases, and 1 with no value); Young's modulus 14% low and 20% (32 cases); index 7% high and 11% (18 cases); dielectric constant κ 4% high and 24% (8 cases, and 2 with no value); Tauc gap 22% low and 29% (27 cases). Over amorphous materials of all sorts, they were 1% high and 2% for 50 bond lengths, and 1% high and 13% for 53 coordination numbers. Between like materials the Tauc gap did no better than predicting no change. There were too few cases to judge dielectric constant κ. No formation energy or thermal conductivity was compared.", "properties": {"density": {"bar": "met", "least_change_taken_as_resolved": "10%"}, "Young's modulus": {"bar": "missed, with an error in a change of 20%, against a bar of 13% and 44% for predicting no change", "least_change_taken_as_resolved": "22%"}, "refractive index": {"bar": "missed, with an error in a change of 11%, against a bar of 3.5% and 22% for predicting no change", "least_change_taken_as_resolved": "13%"}, "mean bond length": {"bar": "missed, with an error in a change of 2.7% among films, against a bar of 2% and 22% for predicting no change", "least_change_taken_as_resolved": "4%"}, "mean coordination number": {"bar": "missed, with an error in a change of 13% (15% among films), against a bar of 10% and 69% for predicting no change", "least_change_taken_as_resolved": "17%"}}, "failed": {"Tauc gap, between like materials": "an error in a change of 29%, against a bar of 9% and 24% for predicting no change"}}, "atoms_in_the_cell": {"As": 6, "Se": 68, "Si": 24}, "density_g_per_cm3": 3.538, "youngs_modulus_gpa": 12.023, "mean_coordination": 2.551, "mean_bond_length_angstrom": 2.315, "formation_energy_ev_per_atom": -0.298, "bulk_modulus_gpa": 7.344, "shear_modulus_gpa": 4.899, "failures": [], "structure_from_the_learned_potential": {"cubic_cell_side_angstrom": 14.462, "positions_angstrom": {"As": [[8.799, 11.844, 5.206], [13.245, 13.345, 6.588], [10.102, 5.42, 9.555], [0.921, 1.4, 12.963], [2.07, 4.679, 8.813], [2.957, 1.78, 9.876]], "Se": [[0.779, 2.768, 9.629], [12.217, 14.106, 13.795], [2.762, 0.004, 8.301], [12.927, 3.093, 0.063], [2.734, 11.138, 4.185], [8.186, 14.406, 14.008], [2.594, 5.842, 10.884], [6.35, 9.06, 10.666], [5.073, 9.374, 2.026], [1.528, 10.351, 8.119], [10.535, 13.192, 4.225], [0.781, 14.194, 5.504], [11.65, 4.82, 2.986], [5.522, 7.064, 4.907], [9.685, 2.021, 1.972], [4.773, 13.567, 5.542], [12.777, 0.878, 3.047], [1.012, 3.313, 2.983], [2.773, 9.153, 9.755], [5.741, 2.468, 1.28], [13.709, 11.078, 5.894], [8.148, 7.494, 7.569], [4.94, 6.589, 8.591], [13.691, 3.682, 6.079], [7.846, 4.845, 10.348], [4.786, 0.693, 7.201], [3.631, 5.896, 1.758], [7.305, 1.149, 4.598], [0.969, 0.332, 0.56], [2.689, 0.35, 11.829], [14.403, 6.164, 1.336], [10.207, 7.604, 10.584], [8.838, 9.157, 0.996], [3.868, 8.466, 13.367], [4.947, 12.226, 10.096], [9.927, 1.001, 10.773], [1.278, 3.753, 13.436], [12.928, 7.355, 5.466], [8.13, 13.86, 7.771], [12.411, 9.922, 9.348], [6.483, 0.798, 10.789], [3.976, 0.114, 3.526], [0.228, 11.083, 11.723], [12.177, 9.124, 1.995], [13.202, 0.806, 12.004], [3.092, 12.018, 0.324], [1.84, 6.453, 4.893], [5.329, 10.043, 7.066], [1.329, 8.909, 1.581], [6.939, 3.898, 7.027], [11.123, 10.09, 12.85], [13.74, 7.497, 12.027], [9.621, 12.005, 7.465], [3.313, 4.181, 12.33], [13.927, 13.408, 8.952], [0.415, 6.338, 8.345], [8.086, 3.359, 13.283], [10.869, 6.403, 14.135], [9.725, 9.656, 4.75], [6.44, 11.435, 13.647], [8.664, 12.056, 11.057], [10.995, 6.208, 6.198], [9.914, 12.362, 2.114], [10.292, 2.549, 5.664], [4.412, 3.611, 4.474], [11.575, 4.428, 11.203], [14.444, 12.196, 2.339], [7.976, 4.864, 3.574]], "Si": [[10.196, 10.118, 2.561], [8.199, 1.365, 12.234], [3.406, 8.072, 1.12], [1.589, 5.517, 2.775], [1.928, 11.049, 2.035], [13.206, 0.968, 0.952], [6.241, 4.872, 5.071], [14.304, 11.214, 9.468], [13.588, 4.124, 1.989], [4.809, 10.074, 9.325], [8.796, 2.758, 3.928], [5.964, 7.859, 6.996], [11.696, 4.275, 5.175], [4.623, 10.336, 14.447], [0.015, 5.839, 6.143], [7.868, 1.927, 0.62], [12.966, 9.586, 11.548], [6.543, 11.217, 11.374], [8.265, 14.051, 10.025], [11.648, 6.555, 11.998], [5.466, 1.847, 3.464], [0.721, 12.173, 4.502], [10.9, 8.627, 0.17], [7.03, 5.678, 8.423]]}}, "structure_relaxed_by_dft": {"cubic_cell_side_angstrom": 14.498, "positions_angstrom": {"As": [[8.808, 11.899, 5.166], [13.421, 13.589, 6.733], [10.122, 5.435, 9.56], [0.967, 1.453, 13.053], [1.978, 4.64, 8.905], [2.874, 1.761, 9.895]], "Se": [[0.677, 2.753, 9.786], [12.336, 14.157, 13.855], [2.684, 14.457, 8.354], [12.967, 3.144, 0.06], [2.719, 11.203, 4.228], [8.198, 14.39, 14.032], [2.565, 5.867, 10.93], [6.278, 8.999, 10.711], [5.056, 9.392, 2.029], [1.549, 10.332, 8.01], [10.608, 13.215, 4.29], [0.872, 14.328, 5.476], [11.665, 4.85, 2.998], [5.587, 7.058, 4.892], [9.712, 1.972, 1.943], [4.878, 13.635, 5.629], [12.81, 0.93, 3.078], [0.976, 3.35, 3.02], [2.758, 9.011, 9.585], [5.776, 2.422, 1.306], [13.737, 11.301, 5.994], [8.166, 7.537, 7.606], [4.939, 6.56, 8.548], [13.706, 3.7, 6.112], [7.851, 4.919, 10.387], [4.732, 0.704, 7.288], [3.614, 5.931, 1.813], [7.36, 1.161, 4.65], [1.023, 0.444, 0.631], [2.755, 0.434, 11.93], [14.44, 6.197, 1.351], [10.297, 7.643, 10.551], [8.934, 9.342, 0.832], [3.766, 8.493, 13.428], [4.828, 12.151, 10.112], [9.864, 0.868, 10.733], [1.302, 3.825, 13.507], [12.949, 7.367, 5.472], [7.915, 13.704, 7.781], [12.534, 9.998, 9.352], [6.413, 0.718, 10.808], [4.027, 0.089, 3.605], [0.426, 11.037, 11.686], [12.205, 9.138, 2.027], [13.266, 0.901, 12.101], [3.05, 12.053, 0.376], [1.838, 6.451, 4.951], [5.373, 10.048, 7.066], [1.286, 8.938, 1.66], [7.063, 3.917, 7.024], [11.319, 10.151, 12.841], [13.846, 7.488, 11.972], [9.55, 11.972, 7.461], [3.323, 4.205, 12.369], [14.147, 13.481, 9.071], [0.386, 6.347, 8.383], [8.05, 3.287, 13.262], [10.968, 6.484, 14.133], [9.681, 9.673, 4.667], [6.347, 11.462, 13.643], [8.577, 12.005, 11.09], [11.005, 6.233, 6.184], [10.031, 12.454, 2.14], [10.344, 2.538, 5.641], [4.463, 3.601, 4.506], [11.621, 4.459, 11.194], [14.434, 12.231, 2.384], [8.012, 4.841, 3.537]], "Si": [[10.234, 10.19, 2.518], [8.158, 1.274, 12.223], [3.359, 8.1, 1.162], [1.567, 5.551, 2.827], [1.884, 11.087, 2.09], [13.26, 1.03, 0.989], [6.308, 4.865, 5.065], [14.464, 11.239, 9.446], [13.601, 4.161, 2.0], [4.778, 10.006, 9.311], [8.842, 2.737, 3.902], [5.991, 7.859, 6.991], [11.718, 4.292, 5.179], [4.555, 10.358, 14.498], [14.492, 5.857, 6.178], [7.889, 1.883, 0.595], [13.135, 9.609, 11.533], [6.454, 11.166, 11.384], [8.163, 13.983, 10.013], [11.726, 6.599, 11.982], [5.517, 1.827, 3.5], [0.729, 12.282, 4.529], [11.011, 8.71, 0.128], [7.056, 5.692, 8.426]]}}, "run_times": ["melt and quench on a learned NEP in LAMMPS, and an anneal on PET-MAD-S 1.6, 6 runs (98 to 102 atoms): 774 to 1,223 s each on 4 vCPUs (AMD EPYC, Intel Xeon).", "r²SCAN+rVV10 relaxation in VASP, 6 runs (98 to 102 atoms): 312 to 1,192 s each on 16 vCPUs (AMD EPYC, Intel Xeon).", "r²SCAN response to a field in VASP, 4 runs (98 to 102 atoms): 1,362 to 2,234 s each on 16 vCPUs (AMD EPYC, Intel Xeon).", "r²SCAN+rVV10 force constants in VASP, 4 runs (98 to 102 atoms): 637 to 851 s each on 16 vCPUs (AMD EPYC, Intel Xeon).", "r²SCAN+rVV10 elastic constants in VASP, 6 runs (98 to 102 atoms): 745 to 1,781 s each on 16 vCPUs (AMD EPYC).", "HSE06 levels in VASP, 4 runs (98 to 102 atoms): 131 to 209 s each on 16 vCPUs (AMD EPYC, Intel Xeon).", "r²SCAN optical spectrum in VASP, 4 runs (98 to 102 atoms): 433 to 992 s each on 16 vCPUs (AMD EPYC, Intel Xeon)."]}